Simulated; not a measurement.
{"formula": "In3Se4", "space_group": "R-3m", "property": "vacancy", "of": {"defect": "In vacancy", "site": ["In", "3a", 0, 0, 0], "charge": 0}, "method": {"name": "r²SCAN+rVV10 supercell, relaxed in a fixed cell", "program": "dft", "known_error": "In 25 pure metals the vacancy's energy was 0.3 eV from the measured one on average and up to 1.1 eV off; no alloy or metallic compound was checked, and of magnetic compounds only two oxides, whose O vacancies were 0.3 and 0.9 eV too high."}, "notes": ["It is in a supercell of 49 atoms that repeats every 10.6 Å.", "Its cell was run without spin, so no moment was looked for.", "In the compound the chemical potential of In is at most its element's, and wherever it is lower, the vacancy costs less by as much.", "An element's sites are numbered in the order in which the structure lists them."], "structure": {"cell": {"a": 3.997, "c": 38.232}, "sites": [["In", "3a", 0, 0, 0], ["In", "6c", 0, 0, 0.4264], ["Se", "6c", 0, 0, 0.1271], ["Se", "6c", 0, 0, 0.2906]], "relaxed_in": "r²SCAN+rVV10", "starting_structure": "a calculated one from the Materials Cloud three-dimensional crystals database, as copied in the data set Massive Atomic Diversity"}, "values": {"formation_energy_with_its_atom_put_in_its_element_eV": 0.37, "the_same_with_no_atom_moved_eV": 0.82, "element_as": "fcc In (space group Fm-3m)", "change_of_net_moment_muB": null}, "ground_state": {"method": "r²SCAN+rVV10", "program": "dft", "energy_above_hull_meV_per_atom": 11, "magnetic_order": "none"}, "notes_on_the_results": {"notes": ["Of the sites that DFT relaxed, the cheapest is In1.", "Relaxing moves the nearest atoms: 6 Se by 0.07 Å outwards on average.", "A learned potential (PET-OMat) gave DFT its first guess, and found no other low minimum by pushing the atoms around this vacancy. A further site was relaxed only with that potential, which puts In2 higher, though it can misrank them."]}, "run_times": {"this_property": ["The learned potential PET-OMat, relaxations of a supercell with a vacancy (48 atoms, 2 defect positions): 33 s on 16 vCPUs (Intel Xeon).", "r²SCAN+rVV10 relaxation in a fixed cell, 2 runs (18 k-points, 5 steps): 42 s (49 atoms) and 60 s (48 atoms) on 16 vCPUs (AMD EPYC).", "r²SCAN+rVV10 single point, 3 runs: from 29 s (48 atoms, 18 k-points) to 2.3 min (48 atoms, 144 k-points) on 16 vCPUs (AMD EPYC), summing to 3.4 min.", "r²SCAN+rVV10 single point (7 atoms, 126 k-points): 17 s on 4 vCPUs (AMD EPYC).", "Together these used 92 vCPU-minutes.", "Its runs, timed or not, include those on the perfect crystal, but not any shared ones behind its element's energy."]}}